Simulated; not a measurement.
{"formula": "BiNi2InO6", "space_group": "R3", "property": "band gap", "method": {"name": "HSE06, without phonons or spin–orbit coupling, but for the values that name the coupling", "program": "dft", "known_error": "In our tests on 44 magnetic insulators of 3d metals, HSE06 missed the measured gap, mostly an edge of absorption, by 0.7 eV on average, and was usually too wide."}, "notes": ["The least direct gap is taken within one spin.", "That is with the moments along c, and is only an estimate, since a magnet's band edges may be other states in the two methods.", "Coordinates of k are in the reciprocal axes of the conventional cell.", "The remaining notes are on the crystal's structure and ground state.", "r²SCAN+U can choose the wrong magnetic order, or give one to a crystal that really has none."], "values": {"band_gap_eV": 1.47, "gap_type": "between opposite spins", "valence_top_at": "zone-boundary point k = (0.5, 0, 0.5)", "conduction_bottom_at": "Γ", "least_direct_gap_eV": 1.61, "least_direct_gap_at": "Γ", "band_gap_with_spin_orbit_eV": 1.47, "sizes_of_the_largest_moments_within_atomic_spheres_μB": {"Ni": 1.7}}, "structure": {"cell": {"a": 5.318, "c": 14.183}, "sites": [["Bi", "3a", 0, 0, 0], ["Ni", "3a", 0, 0, 0.2054], ["Ni", "3a", 0, 0, 0.7039], ["In", "3a", 0, 0, 0.494], ["O", "9b", 0.0382, 0.3579, 0.2731], ["O", "9b", 0.0477, 0.688, 0.7716]], "relaxed_in": "r²SCAN+U (U = 2.4 eV on Ni)", "starting_structure": "a calculated one from the Alexandria database"}, "ground_state": {"method": "r²SCAN+U", "program": "dft", "energy_above_hull_meV_per_atom": 0, "band_gap_eV": 0.69, "band_gap_with_spin_orbit_eV": 0.7, "magnetic_order": "ferrimagnetic"}, "notes_on_the_results": {"notes": ["The valence top is in the spin of the positive moments, and the conduction bottom in the other.", "Spin–orbit coupling doesn't change the gap in r²SCAN+U on this structure, and so is taken not to change HSE06's.", "The coupling changes the ground state's gap, and its direct gaps on average, by so little that the bands are taken not to be inverted by it.", "The remaining notes are on the crystal's structure and ground state.", "Its opposed Ni moments are equal, as in an antiferromagnet, and it counts as ferrimagnetic only because no symmetry relates their sites."]}, "run_times": {"this_property": ["HSE06 single point (10 atoms, 4×4×4 k-mesh, spin-polarised): 25 s on 16 vCPUs (AMD EPYC)."]}}